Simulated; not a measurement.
{"formula": "SrPt3Au9", "space_group": "C2/m", "property": "Mössbauer parameters", "of": {"nucleus": "197Au"}, "method": {"name": "r²SCAN", "program": "dft", "known_error": "Those of linear gold(I) were 11 to 38% too small, and those of square-planar gold(III) up to 1.9 mm/s off, most of all where the measured one is near zero."}, "notes": ["Spin–orbit coupling is left out, which can move the gradients at and beside Pt and Au. In our tests it moved some heavy elements' by next to nothing, and Bi's in Bi₂Se₃ by over half.", "Where the asymmetry is near 1, the signs and Vzz's axis say little."], "structure": {"cell": {"a": 5.67, "b": 13.194, "c": 7.06, "beta": 112.36}, "sites": [["Sr", "2a", 0, 0, 0], ["Pt", "2c", 0, 0, 0.5], ["Pt", "4e", 0.25, 0.25, 0], ["Au", "2d", 0, 0.5, 0.5], ["Au", "8j", 0.1104, 0.3898, 0.2189], ["Au", "8j", 0.1529, 0.1724, 0.3403]], "relaxed_in": "r²SCAN", "starting_structure": "a calculated one from the Alexandria database"}, "values": {"sites": {"Au1": {"isomer_shift_mm_per_s": null, "quadrupole_splitting_mm_per_s": -2.59, "Vzz_1e21_V_per_m2": -23.7, "asymmetry": 0.45, "Vzz_axis": "at 42° to its shortest bond (to Au)"}, "Au2": {"isomer_shift_mm_per_s": null, "quadrupole_splitting_mm_per_s": -2.7, "Vzz_1e21_V_per_m2": -25.2, "asymmetry": 0.27, "Vzz_axis": "at 34° to its shortest bond (to Pt)"}, "Au3": {"isomer_shift_mm_per_s": null, "quadrupole_splitting_mm_per_s": -1.9, "Vzz_1e21_V_per_m2": -16.1, "asymmetry": 0.86, "Vzz_axis": "at 40° to its shortest bond (to Pt)"}}}, "ground_state": {"method": "r²SCAN", "program": "dft", "energy_above_hull_meV_per_atom": 24, "magnetic_order": "none"}, "notes_on_the_results": {"notes": ["The parameters are for atoms at rest. Velocities are for the γ ray of 77.3 keV. The splitting has the sign of eQVzz, for the ground level's tabulated quadrupole moment Q of +547 mb (Stone, IAEA, INDC(NDS)-0833, 2021). A site's number counts its element's sites in the structure's order.", "At Au1 the isomer shift comes out as +0.65 mm/s.", "At Au2 the isomer shift comes out as +0.93 mm/s.", "At Au3 the isomer shift comes out as +0.16 mm/s.", "By Löwdin's projections in the DFT code, Au1's d orbitals hold 9.71 electrons, and dxy + dx²−y² − (dxz + dyz)/2 − dz² is +0.04, with z along the axis of Vzz; Au2's d orbitals hold 9.72 electrons, and dxy + dx²−y² − (dxz + dyz)/2 − dz² is +0.06, with z along the axis of Vzz; Au3's d orbitals hold 9.76 electrons, and dxy + dx²−y² − (dxz + dyz)/2 − dz² is +0.05, with z along the axis of Vzz. These counts move charge from anions to cations, so they compare only between sites with like neighbours, and to about 0.03 electron. A positive imbalance makes Vzz more positive, but uneven p orbitals, which aren't counted, often outweigh it.", "The isomer shift is against a source in Pt, from the density at the nucleus by a straight line that is fitted to the measured shifts of 12 sites. It misses those by nearly a fifth of their range, so the shift isn't given as a value."]}, "run_times": {"this_property": ["r²SCAN single point with electric field gradients (13 atoms, 864 k-points): 78 s on 16 vCPUs (Intel Xeon).", "r²SCAN single point with electric field gradients on a coarser k-mesh as a check (13 atoms, 420 k-points): 64 s on 4 vCPUs (Intel Xeon).", "r²SCAN single point (13 atoms, 420 k-points): 26 s on 16 vCPUs (AMD EPYC).", "Together these used 32 vCPU-minutes."]}}